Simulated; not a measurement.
{"formula": "Ca5Au2In", "space_group": "I4/mcm", "property": "Mössbauer parameters", "of": {"nucleus": "197Au"}, "method": {"name": "r²SCAN", "program": "dft", "known_error": "Those of linear gold(I) were 11 to 38% too small, and those of square-planar gold(III) up to 1.9 mm/s off, most of all where the measured one is near zero."}, "notes": ["Spin–orbit coupling is left out, which can move the gradients at and beside Au and In. In our tests it moved some heavy elements' by next to nothing, and Bi's in Bi₂Se₃ by over half.", "The line was fitted to shifts from −1.47 to +2.45 mm/s, so one outside that range may be further off."], "values": {"sites": {"Au": {"isomer_shift_mm_per_s": null, "quadrupole_splitting_mm_per_s": -1.65, "Vzz_1e21_V_per_m2": -15.5, "asymmetry": 0.14, "Vzz_axis": "at right angles to c (towards a neighbouring Au)"}}}, "structure": {"cell": {"a": 8.028, "c": 14.575}, "sites": [["Ca", "4c", 0, 0, 0], ["Ca", "16l", 0.1687, 0.6687, 0.14], ["Au", "8h", 0.3719, 0.8719, 0], ["In", "4a", 0, 0, 0.25]], "relaxed_in": "r²SCAN", "starting_structure": "a calculated one from the Alexandria database"}, "ground_state": {"method": "r²SCAN", "program": "dft", "energy_above_hull_meV_per_atom": 0, "magnetic_order": "none"}, "notes_on_the_results": {"notes": ["The parameters are for atoms at rest. Velocities are for the γ ray of 77.3 keV. The splitting has the sign of eQVzz, for the ground level's tabulated quadrupole moment Q of +547 mb (Stone, IAEA, INDC(NDS)-0833, 2021).", "At Au the isomer shift comes out as +6.85 mm/s.", "By Löwdin's projections in the DFT code, Au's d orbitals hold 9.69 electrons, and dxy + dx²−y² − (dxz + dyz)/2 − dz² is +0.01, with z along the axis of Vzz. These counts move charge from anions to cations, so they compare only between sites with like neighbours, and to about 0.03 electron. A positive imbalance makes Vzz more positive, but uneven p orbitals, which aren't counted, often outweigh it.", "The isomer shift is against a source in Pt, from the density at the nucleus by a straight line that is fitted to the measured shifts of 12 sites. It misses those by nearly a fifth of their range, so the shift isn't given as a value."]}, "run_times": {"this_property": ["r²SCAN single point with electric field gradients (16 atoms, 432 k-points): 2.4 min on 4 vCPUs (Intel Xeon).", "r²SCAN single point with electric field gradients on a coarser k-mesh as a check (16 atoms, 200 k-points): 1.7 min on 4 vCPUs (Intel Xeon).", "r²SCAN single point (16 atoms, 200 k-points): 41 s on 4 vCPUs (AMD EPYC).", "Together these used 19 vCPU-minutes."]}}